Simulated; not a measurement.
{"material": "amorphous Hf₆₂Al₃₈ oxynitride with 40% N", "family": "amorphous high-κ oxides", "design": {"base": "Al", "second": "Hf", "second_percent": 62, "third": null, "third_percent": 0, "fourth": null, "fourth_percent": 0, "nitrogen": 40}, "nominal_atomic_percent": {"Al": 15.15, "Hf": 24.72, "N": 24.05, "O": 36.08}, "method": "One cell of this glass, which learned potentials quenched from the melt and DFT then relaxed. One cell's values scatter about the glass's. Springs kept the hot anions from pairing. So fast a quench leaves more disorder than a real glass has, and the composition may really crystallise or unmix. VASP then calculated the cells in r²SCAN+rVV10 at one k-point, without spin. A cell counts as relaxed if no force is over 0.15 eV/Å. A learned potential proposes how the ions follow a strain or a field, and directions in which it slides are pinned. That can leave one cell's modulus a fifth too high. The moduli are Voigt's averages, an upper bound. Neighbours are counted within 1.32 times the cation's usual distance to its three nearest anions, and their means are over the cations. The mean bond length averages each kind of bond's median. The formation energy is from the elements' crystals and molecules, whose runs had their own cutoff and k-meshes, with no correction. The electrons' responses are plain r²SCAN's. The spectrum is of independent electrons on a finer mesh, with the empty bands raised by HSE06's shift. Tauc's line is fitted where α is 30,000 to 200,000 per cm, and no gap is given where it ends well below the cells' lowest transitions. The index is at 633 nm, from ε∞ in a finite field, with that spectrum's dispersion.", "check_against_measurements": {"summary": "Against measurements on dense films and bulk glasses of oxides and oxynitrides, this method's mean error, and its root-mean-square error in a change, were: density 1% low and 5% (45 cases); Young's modulus 18% low and 21% (29 cases); index 1% high and 3% (34 cases); dielectric constant κ 3% low and 37% (76 cases); Tauc gap 13% low and 23% (31 cases, and 1 with no value). Over amorphous materials of all sorts, they were 1% high and 2% for 50 bond lengths, and 1% high and 13% for 53 coordination numbers. No formation energy or thermal conductivity was compared.", "properties": {"density": {"bar": "met", "least_change_taken_as_resolved": "12%"}, "Young's modulus": {"bar": "missed, with an error in a change of 21% (23% among films), against a bar of 11% and 64% for predicting no change", "least_change_taken_as_resolved": "26%"}, "refractive index": {"bar": "missed, with an error in a change of 4.1% among films, against a bar of 3.5% and 19% for predicting no change", "least_change_taken_as_resolved": "7%"}, "dielectric constant κ": {"bar": "missed, with an error in a change of 37% (45% among films), against a bar of 15% and 90% for predicting no change", "least_change_taken_as_resolved": "57%"}, "Tauc gap": {"bar": "missed, with an error in a change of 23%, against a bar of 9% and 39% for predicting no change", "least_change_taken_as_resolved": "26%"}, "mean bond length": {"bar": "missed, with an error in a change of 2.7% among films, against a bar of 2% and 22% for predicting no change", "least_change_taken_as_resolved": "4%"}, "mean coordination number": {"bar": "missed, with an error in a change of 13% (15% among films), against a bar of 10% and 69% for predicting no change", "least_change_taken_as_resolved": "17%"}}}, "atoms_in_the_cell": {"Al": 15, "Hf": 25, "N": 25, "O": 35}, "density_g_per_cm3": 7.796, "youngs_modulus_gpa": 155.166, "mean_coordination": 5.2, "mean_bond_length_angstrom": 2.037, "formation_energy_ev_per_atom": -2.685, "static_dielectric_constant": 22.419, "refractive_index": 2.232, "tauc_gap_ev": 3.98, "bulk_modulus_gpa": 153.578, "shear_modulus_gpa": 58.263, "electronic_dielectric_constant": 4.752, "hse06_gap_between_levels_at_gamma_ev": 4.129, "failures": [], "structure_from_the_learned_potential": {"cubic_cell_side_angstrom": 10.729, "positions_angstrom": {"Al": [[1.93, 5.274, 5.179], [9.481, 5.527, 6.25], [0.595, 7.755, 5.26], [5.165, 6.816, 9.071], [3.459, 9.343, 1.914], [2.928, 9.72, 9.636], [9.127, 9.776, 5.893], [6.868, 9.671, 3.997], [4.054, 1.379, 7.94], [4.268, 4.233, 9.35], [6.226, 2.869, 0.806], [4.342, 1.184, 1.268], [0.636, 2.556, 4.529], [3.584, 7.993, 4.554], [0.692, 8.604, 1.01]], "Hf": [[7.019, 6.675, 5.34], [9.713, 10.373, 9.976], [8.882, 8.501, 2.653], [1.387, 0.084, 6.785], [7.194, 4.598, 8.482], [4.772, 9.389, 6.668], [8.515, 1.176, 2.978], [6.203, 9.596, 0.487], [0.678, 8.037, 8.184], [4.526, 4.153, 6.192], [9.65, 2.083, 7.648], [6.494, 3.641, 3.597], [1.702, 5.365, 0.316], [10.293, 5.78, 2.825], [1.188, 0.898, 2.138], [4.582, 6.405, 1.544], [3.208, 3.374, 2.728], [1.555, 2.003, 9.934], [7.801, 8.074, 8.307], [9.503, 3.068, 0.295], [3.861, 0.715, 4.589], [0.982, 4.74, 8.042], [7.399, 5.778, 0.656], [6.809, 1.387, 6.066], [6.846, 1.034, 9.117]], "N": [[8.844, 6.542, 1.796], [3.055, 5.112, 1.749], [7.972, 6.091, 7.181], [5.867, 4.209, 10.327], [5.072, 2.679, 2.362], [7.504, 9.867, 9.673], [6.082, 4.916, 5.161], [3.135, 9.645, 5.247], [8.721, 10.11, 4.137], [0.039, 1.392, 0.513], [7.73, 2.231, 4.415], [2.647, 1.901, 1.08], [5.784, 1.17, 0.12], [0.166, 9.223, 6.244], [0.37, 0.596, 8.493], [5.532, 0.389, 7.685], [9.822, 9.494, 1.16], [0.379, 6.426, 6.593], [7.457, 2.718, 7.672], [7.912, 2.949, 1.649], [4.129, 9.462, 0.245], [2.415, 3.967, 9.579], [9.663, 8.517, 8.883], [2.19, 1.848, 3.811], [5.76, 10.499, 5.109]], "O": [[6.913, 6.604, 9.528], [2.498, 4.641, 6.746], [7.102, 7.943, 3.717], [10.447, 7.681, 3.721], [8.562, 4.628, 10.009], [8.562, 0.457, 6.847], [3.406, 4.492, 4.478], [4.496, 3.031, 8.023], [5.022, 7.62, 5.546], [3.947, 6.429, 10.279], [5.048, 5.379, 8.011], [10.727, 3.241, 9.165], [3.046, 0.761, 9.251], [1.349, 9.02, 10.131], [2.677, 9.21, 7.917], [10.377, 1.823, 3.238], [3.952, 7.898, 2.807], [0.899, 6.922, 1.443], [0.135, 4.379, 1.224], [0.674, 4.358, 4.272], [5.096, 2.417, 5.285], [3.039, 1.256, 6.52], [0.256, 1.668, 6.005], [4.194, 0.025, 2.64], [1.736, 9.627, 2.069], [7.803, 8.623, 6.355], [2.149, 6.981, 4.716], [7.071, 10.19, 2.234], [1.01, 6.318, 9.282], [8.881, 5.701, 4.573], [5.5, 8.27, 8.218], [6.249, 7.59, 0.934], [8.784, 1.549, 9.627], [6.141, 5.313, 2.251], [10.081, 3.989, 6.899]]}}, "structure_relaxed_by_dft": {"cubic_cell_side_angstrom": 10.716, "positions_angstrom": {"Al": [[1.915, 5.27, 5.2], [9.47, 5.534, 6.241], [0.592, 7.745, 5.231], [5.158, 6.803, 9.049], [3.44, 9.328, 1.912], [2.923, 9.674, 9.631], [9.109, 9.755, 5.89], [6.852, 9.664, 3.999], [4.05, 1.355, 7.957], [4.282, 4.216, 9.341], [6.232, 2.841, 0.822], [4.328, 1.239, 1.316], [0.622, 2.557, 4.507], [3.56, 7.99, 4.568], [0.666, 8.605, 1.001]], "Hf": [[7.015, 6.683, 5.343], [9.689, 10.361, 9.96], [8.825, 8.447, 2.624], [1.368, 0.105, 6.716], [7.195, 4.583, 8.452], [4.733, 9.379, 6.688], [8.492, 1.168, 2.96], [6.18, 9.609, 0.491], [0.685, 8.06, 8.16], [4.5, 4.136, 6.204], [9.632, 2.093, 7.64], [6.453, 3.65, 3.64], [1.775, 5.4, 0.302], [10.351, 5.775, 2.798], [1.178, 0.89, 2.137], [4.604, 6.488, 1.552], [3.167, 3.409, 2.713], [1.557, 1.981, 9.914], [7.774, 8.063, 8.3], [9.522, 3.076, 0.289], [3.864, 0.721, 4.579], [0.981, 4.749, 8.049], [7.397, 5.744, 0.65], [6.811, 1.371, 6.048], [6.825, 1.074, 9.124]], "N": [[8.849, 6.475, 1.798], [3.089, 5.184, 1.79], [7.972, 6.113, 7.191], [5.913, 4.116, 10.263], [5.045, 2.7, 2.358], [7.496, 9.884, 9.673], [6.056, 4.925, 5.186], [3.087, 9.646, 5.239], [8.701, 10.098, 4.135], [0.035, 1.359, 0.501], [7.713, 2.234, 4.403], [2.626, 1.915, 1.085], [5.75, 1.12, 0.156], [0.158, 9.204, 6.223], [0.395, 0.594, 8.459], [5.536, 0.376, 7.691], [9.767, 9.45, 1.14], [0.391, 6.413, 6.573], [7.46, 2.705, 7.647], [7.92, 2.927, 1.623], [4.115, 9.29, 0.241], [2.422, 3.962, 9.564], [9.643, 8.543, 8.834], [2.178, 1.844, 3.816], [5.733, 10.479, 5.114]], "O": [[6.89, 6.579, 9.521], [2.496, 4.635, 6.76], [7.059, 7.935, 3.711], [10.428, 7.676, 3.689], [8.576, 4.613, 9.973], [8.56, 0.458, 6.834], [3.377, 4.459, 4.493], [4.501, 3.004, 8.022], [4.992, 7.614, 5.566], [3.976, 6.354, 10.273], [5.041, 5.364, 8.001], [0.016, 3.223, 9.149], [3.066, 0.726, 9.277], [1.306, 9.043, 10.107], [2.7, 9.165, 7.912], [10.353, 1.833, 3.218], [3.958, 7.924, 2.841], [0.9, 6.926, 1.419], [0.209, 4.363, 1.207], [0.669, 4.357, 4.263], [5.117, 2.434, 5.245], [3.07, 1.235, 6.519], [0.242, 1.685, 5.99], [4.174, 0.028, 2.62], [1.722, 9.624, 2.046], [7.763, 8.62, 6.351], [2.14, 6.961, 4.697], [7.057, 10.194, 2.24], [1.045, 6.342, 9.26], [8.851, 5.719, 4.574], [5.509, 8.264, 8.217], [6.338, 7.598, 0.962], [8.779, 1.565, 9.607], [6.11, 5.296, 2.218], [10.045, 4.003, 6.913]]}}, "run_times": ["melt and quench on the learned potential PET-MAD-S 1.6 (with VASP's single points, to correct its pressure), 6 runs (98 to 103 atoms): 3,228 to 7,505 s each on 4 vCPUs (AMD EPYC, Intel Xeon).", "r²SCAN+rVV10 relaxation in VASP, 6 runs (98 to 103 atoms): 391 to 575 s each on 16 vCPUs (AMD EPYC).", "r²SCAN response to a field in VASP, 4 runs (98 to 103 atoms): 714 to 1,547 s each on 16 vCPUs (AMD EPYC, Intel Xeon).", "r²SCAN+rVV10 force constants in VASP, 4 runs (98 to 103 atoms): 520 to 853 s each on 16 vCPUs (AMD EPYC, Intel Xeon).", "r²SCAN+rVV10 elastic constants in VASP, 6 runs (98 to 103 atoms): 866 to 2,232 s each on 16 vCPUs (AMD EPYC).", "HSE06 levels in VASP, 4 runs (98 to 103 atoms): 143 to 250 s each on 16 vCPUs (AMD EPYC, Intel Xeon).", "r²SCAN optical spectrum in VASP, 4 runs (98 to 103 atoms): 778 to 1,155 s each on 16 vCPUs (AMD EPYC)."]}